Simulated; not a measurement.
{"formula": "Rh3AuGa2", "space_group": "P4/mmm", "property": "orbital make-up of the electronic states", "method": {"name": "r²SCAN, with Löwdin's projections of the states", "program": "our DFT code", "known_error": "In our tests on 61 crystals, our DFT code and VASP agreed within 0.05 eV on a centre and 1 point on a share nine times in ten, but another choice of orbitals often changes a share by 10 to 60% of itself, and typically moves a centre by 0.1 eV, or by 0.3 for an early metal's d and 0.7 for a metal's p."}, "notes": ["Our DFT code projects the states on free atoms' orbitals, made orthogonal by Löwdin's method, and our own script averages over energy, so counts and shares are approximate.", "A shell's centre is the mean energy of the middle 80% of its filled states, over all its element's atoms, and its marks are the means around their 10% and 90% points. Its count includes its share of the bonds, so a formally empty shell has one too.", "Energies are from the Fermi level, and states are counted down to −12 eV, or −17 for Ga 4s and Ga 4p. A shell may have gaps between its marks, so its centre is a mean and needn't be a level. Weight in a distant band can pull a mark far out, and the centre too.", "Densities of states are of both spins, and are converged to about 5%, except beside narrow peaks and in dips. Those at the Fermi level are averaged over about 0.1 eV, so beside a steep edge they take in its tail.", "The rest of the states lies in shells that aren't named, such as most elements' outer s, or in no orbital, as between the atoms. Most metals' empty p shells aren't projected on, so their neighbours' counts and shares take in part of that weight.", "These states are calculated without spin–orbit coupling, which would split Au 5d."], "values": {"filled_shells": {"Rh 4d": {"electrons_per_atom": 8.4, "centre_eV": -2.42, "lower_mark_eV": -5.1, "upper_mark_eV": -0.7}, "Au 5d": {"electrons_per_atom": 9.7, "centre_eV": -4.02, "lower_mark_eV": -5.5, "upper_mark_eV": -1.5}, "Ga 4s": {"electrons_per_atom": 1.0, "centre_eV": -7.65, "lower_mark_eV": -9.7, "upper_mark_eV": -4.1}, "Ga 4p": {"electrons_per_atom": 2.0, "centre_eV": -4.32, "lower_mark_eV": -8.1, "upper_mark_eV": -1.4}}, "states_at_the_fermi_level_per_eV_per_atom": 0.47, "mean_states_per_eV_per_atom_in_ranges_from_the_fermi_level": {"−1.5 to 0 eV": 1.06, "−0.3 to 0 eV": 0.51, "0 to 0.3 eV": 0.41, "0 to 1.5 eV": 0.35}, "shares_at_the_fermi_level_percent": {"Rh 4d": 78, "Au 5d": 8, "Ga 4p": 7, "Ga 4s": 1, "the rest": 6}, "states_at_the_fermi_level_per_eV_per_atom_of_its_element": {"Rh 4d": 0.74, "Au 5d": 0.21, "Ga 4s": 0.014, "Ga 4p": 0.1}}, "structure": {"cell": {"a": 2.983, "c": 9.631}, "sites": [["Rh", "1a", 0, 0, 0], ["Rh", "2g", 0, 0, 0.3029], ["Au", "1d", 0.5, 0.5, 0.5], ["Ga", "2h", 0.5, 0.5, 0.1607]], "relaxed_in": "r²SCAN", "starting_structure": "a calculated one from the Alexandria database"}, "ground_state": {"method": "r²SCAN", "program": "our DFT code", "energy_above_hull_meV_per_atom": 12, "magnetic_order": "none"}, "notes_on_the_results": {"notes": ["Within 1.5 eV of the Fermi level the density of states, per eV and atom and averaged over about 0.1 eV, is highest (1.44) at −1.25 eV. Within 1.5 eV of the Fermi level it is lowest (0.23) at +0.50 eV."]}, "run_times": {"this_property": ["Our DFT code, r²SCAN single point with density of states (6 atoms, 576 k-points, 3,388-point k-mesh for the density of states): 31 s on 4 vCPUs (AMD EPYC)."]}}